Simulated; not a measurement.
{"formula": "CaPtSi", "space_group": "P2_13", "property": "electron–phonon coupling and superconductivity", "method": {"name": "Harmonic phonons and their coupling to the electrons by linear response in PBEsol, with spin–orbit coupling, and then the isotropic Eliashberg equations, with an assumed μ* of 0.13, the conventional value (arXiv:cond-mat/9604124), which we take at the phonons' root mean square energy", "program": "dft", "known_error": "In our tests on 11 heavy superconductors it gave 0.4 to 3.4 times the measured transition temperatures, and typically 0.8 times."}, "notes": ["The mesh of phonons stands for a supercell 13 Å wide. The electrons' smearing of 0.4 eV, with which the phonons were calculated, can hide a weak charge-density wave. For the sums over the Fermi surface, the phonons and their coupling were interpolated onto a much denser mesh.", "A transition temperature of zero means that none was found down to 0.1 K.", "It's in PBEsol since we don't run r²SCAN's linear response with spin–orbit coupling."], "caution": "Some of these results are doubtful; see the notes after them.", "values": {"electron_phonon_coupling_lambda": 0.22, "lambda_by_the_element_that_moves": {"Ca": 0.05, "Pt": 0.1, "Si": 0.07}, "three_lowest_branches_share_of_lambda_percent": 22, "most_strongly_coupled_share_of_the_zone_that_gives_half_of_lambda_percent": 41, "superconducting_temperature_K": 0.0, "superconducting_temperature_at_other_mu_star_K": {"0.10": 0, "0.16": 0}, "superconducting_temperature_anisotropic_K": 0.0, "sommerfeld_coefficient_with_phonon_enhancement_mJ_per_K2_per_mol_of_formula_units": 1.6, "states_of_both_spins_at_fermi_level_per_eV_per_atom": 0.19, "plasma_energy_eV": 2.7, "root_mean_square_fermi_speed_1e6_m_per_s": 0.55, "coupling_weighted_logarithmic_mean_phonon_energy_meV": 13, "coupling_weighted_root_mean_square_phonon_energy_meV": 21, "lambda_times_mean_square_phonon_energy_meV2": 99, "phonon_energy_below_which_half_of_lambda_lies_meV": 13, "highest_phonon_energy_meV": 53}, "structure": {"cell": {"a": 6.345}, "sites": [["Ca", "4a", 0.124, 0.124, 0.124], ["Pt", "4a", 0.8295, 0.8295, 0.8295], ["Si", "4a", 0.4172, 0.4172, 0.4172]], "relaxed_in": "r²SCAN", "starting_structure": "a calculated one from the Materials Project"}, "ground_state": {"method": "r²SCAN", "program": "dft", "energy_above_hull_meV_per_atom": 0, "magnetic_order": "none"}, "notes_on_the_results": {"notes": ["The values aren't for the structure given, but for the one to which it relaxes again in PBEsol without spin–orbit coupling, where its volume is 1.6% smaller.", "With an eighth of the points on the mesh for the Fermi surface, λ comes out within 1%. The full mesh's density of states is within 3% of the converged one. The phonons' own mesh wasn't refined.", "The remaining notes are on the crystal's structure and ground state.", "Only estimates put some other structures of this formula higher, so one may still be lower. They rest partly on a stored DFT result in the DFT code's r²SCAN+rVV10, shifted by a fit to the scale of the DFT code's r²SCAN, and partly on a structure that a learned potential relaxed, and DFT didn't."]}, "run_times": {"this_property": ["PBEsol single point, 2 runs (12 atoms): 7 s (54 k-points) and 16 s (432 k-points) on 4 vCPUs (AMD EPYC).", "PBEsol relaxation (12 atoms, 250 k-points, 5 steps): 20 s on 4 vCPUs (AMD EPYC).", "PBEsol+SOC DFPT electron–phonon coupling with its ground state, Boltzmann resistivity and Eliashberg equations (12 atoms, 6×6×6 k-mesh, 2×2×2 q-mesh, 14×14×14 fine k- and q-mesh): 29 min on 60 vCPUs (Intel Xeon).", "Together these used 30 vCPU-hours."]}}